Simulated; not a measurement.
{"formula": "SrCaBiI", "space_group": "R-3m", "property": "one free layer's structure and bands, and the energy to peel it off the crystal", "method": {"name": "r²SCAN+rVV10, with HSE06 for the gap that is marked so", "program": "dft", "known_error": "In our tests its exfoliation energies lay within the wide scatter of measurements for three crystals and 35% under the one measurement for a fourth, the gaps of 11 monolayers were on average a fifth narrower than tunnelling spectra give on a substrate (which itself narrows them), and the ionisation energies of three dichalcogenides were within 0.15 eV of the usual values on a substrate, so that with the narrow gaps their affinities came out 0.4 to 0.6 eV too large, while wide-gap BN's ionisation energy was 1.5 eV too small. Those tests were all without HSE06."}, "notes": ["The layer's other figures leave out spin–orbit coupling.", "The shortest contact between the crystal's layers is I–I.", "The layer was relaxed with about 14 Å of vacuum between its images, keeping its symmetry, and wasn't tested for distortions or unstable vibrations. Its cell is converged to about 0.3% by its stress, with any steps made between relaxations in fixed cells.", "The space group and the ground state are the bulk crystal's, as are the sizes of the errors in the later notes, though their warnings about the method hold for the layer too.", "The remaining notes are on the crystal's structure and ground state.", "Without spin–orbit coupling, the gap in r²SCAN+rVV10 of a compound of Pb, Bi or Po can be far wider than the real one, as it is in PbTe and Bi₂Te₃.", "With spin–orbit coupling a gap in r²SCAN+rVV10 is usually too narrow, so it needn't be nearer the real one than the gap without."], "caution": "Some of these results are doubtful; see the notes after them.", "values": {"exfoliation_energy_meV_per_Å2": 11.2, "exfoliation_energy_meV_per_atom": 32, "layer_band_gap_eV": 2.17, "layer_gap_is_direct": false, "layer_least_direct_gap_eV": 2.36, "layer_valence_top_at": "Γ", "layer_conduction_bottom_at": "M", "layer_band_gap_hse06_eV": 2.46, "layer_band_gap_with_spin_orbit_eV": 1.72, "layer_ionisation_energy_eV": 5.5, "layer_electron_affinity_eV": 3.32, "layer_magnetic_order": "none", "layer_thickness_between_outermost_nuclei_Å": 11.49, "layer_strain_when_freed_percent": -0.9, "layer_spacing_in_the_crystal_Å": 14.22, "shortest_contact_between_layers_Å": 4.18}, "structure": {"free_layer": {"layer_group_in_its_standard_setting": "p-3m1", "cell": {"a": 5.082, "b": 5.082, "gamma": 120.0}, "columns": ["element", "x", "y", "height_Å"], "atoms": [["Sr", 0.0, 0.0, -4.151], ["Sr", 0.0, 0.0, 4.151], ["Ca", 0.3333, 0.6667, -1.159], ["Ca", 0.6667, 0.3333, 1.159], ["Bi", 0.6667, 0.3333, -2.169], ["Bi", 0.3333, 0.6667, 2.169], ["I", 0.3333, 0.6667, -5.745], ["I", 0.6667, 0.3333, 5.745]], "relaxed_in": "r²SCAN+rVV10"}, "bulk_crystal": {"cell": {"a": 5.126, "c": 42.659}, "sites": [["Sr", "6c", 0, 0, 0.0965], ["Ca", "6c", 0, 0, 0.306], ["Bi", "6c", 0, 0, 0.3837], ["I", "6c", 0, 0, 0.2013]], "relaxed_in": "r²SCAN+rVV10", "starting_structure": "a calculated one from the Alexandria database"}}, "ground_state": {"method": "r²SCAN+rVV10", "program": "dft", "energy_above_hull_meV_per_atom": 48, "magnetic_order": "none"}, "notes_on_the_results": {"notes": ["Where the edges lie is less sure than the gap, since other valleys may come close.", "In HSE06, by the DFT code, at the same positions and without spin–orbit coupling, the layer's gap is 2.46 eV, indirect by 0.21 eV. The crystal's gap in HSE06 is 2.46 eV.", "In the DFT code's r²SCAN+rVV10, the layer's gap is 1.72 eV with spin–orbit coupling and 2.17 eV without."]}, "run_times": {"this_property": ["r²SCAN+rVV10 single point, 9 runs (8 atoms): from 8 s to 24 s (both of those: 50 k-points) on 4 vCPUs (Intel Xeon), summing to 2.2 min.", "r²SCAN+rVV10 relaxation in a fixed cell, 3 runs (8 atoms, 25 k-points, cell with vacuum, 6 steps): 22 to 30 s each on 4 vCPUs (Intel Xeon), summing to 77 s.", "r²SCAN+rVV10 single point with band energies, 4 runs (8 atoms, 25 k-points, cell with vacuum): from 19 s (bands at 16 k-points) to 30 s (bands at 27 k-points) on 4 vCPUs (Intel Xeon), summing to 97 s.", "HSE06 single point with band energies, 2 runs (8 atoms): 32 s (25 k-points, bands at 4 k-points, cell with vacuum) and 54 s (49 k-points, bands at 3 k-points) on 16 vCPUs (Intel Xeon).", "r²SCAN+rVV10+SOC single point with band energies, 2 runs (8 atoms, 16 k-points, cell with vacuum): 15 s (with a search for the band edges over many further k-points) and 18 s (bands at 10 k-points) on 16 vCPUs (Intel Xeon).", "Together these used 52 vCPU-minutes."]}}